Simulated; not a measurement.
{"formula": "WCr4", "space_group": "I4/m", "property": "band gap", "method": {"name": "HSE06, without phonons or spin–orbit coupling", "program": "dft", "known_error": "In our tests HSE06 closed several narrow gaps, of up to 0.3 eV, and an optical one of 0.75 eV. A zero can also be false where the real crystal has a lower symmetry."}, "notes": ["The remaining notes are on the crystal's structure and ground state.", "r²SCAN puts the magnetic metals Cr, Fe and Co too low in energy beside many of their compounds, so one that has been made can seem unstable, most of all where that element is among its competing phases.", "The magnetic orders were compared without spin–orbit coupling, which is strong on W, and can change which is lowest.", "r²SCAN can give a metal moments that are too large, or that the real one lacks, and can choose the wrong order."], "values": {"band_gap_eV": 0.0}, "structure": {"cell": {"a": 6.668, "c": 3.001}, "sites": [["W", "2a", 0, 0, 0], ["Cr", "8h", 0.1995, 0.4025, 0]], "relaxed_in": "r²SCAN", "starting_structure": "a calculated one from the Alexandria database"}, "ground_state": {"method": "r²SCAN", "program": "dft", "energy_above_hull_meV_per_atom": 125, "band_gap_eV": 0.0, "band_gap_with_spin_orbit_eV": 0.0, "magnetic_order": "antiferromagnetic"}, "run_times": {"this_property": ["HSE06 single point with band energies (10 atoms, 108 k-points, bands at 7 k-points, spin-polarised): 35 s on 16 vCPUs (Intel Xeon).", "HSE06 single point (10 atoms, 108 k-points, spin-polarised): 21 s on 16 vCPUs (Intel Xeon).", "Together these used 15 vCPU-minutes."]}}